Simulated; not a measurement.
{"formula": "ZrPt7", "space_group": "I4/mmm", "property": "electric field gradients and quadrupole couplings", "method": {"name": "r²SCAN", "program": "dft", "known_error": "These runs use's own PAW data, which differ from the ground state's."}, "notes": ["The gradients are for atoms at rest. Vzz is the tensor's principal value of largest size. A coupling is the size of eQVzz/h, for the isotope's tabulated quadrupole moment Q (Stone, IAEA, INDC(NDS)-0833, 2021). A site's number counts its element's sites in the structure's order.", "Spin–orbit coupling is left out, which can move the gradients at and beside Pt. In our tests it moved some heavy elements' by next to nothing, and Bi's in Bi₂Se₃ by over half."], "caution": "Some of these results are doubtful; see the notes after them.", "values": {"sites": {"Zr": {"Vzz_1e21_V_per_m2": -1.83, "asymmetry": 0.0, "isotope": "91Zr", "quadrupole_coupling_size_MHz": 7.79, "highest_NQR_line_MHz": 2.34}, "Pt1": {"Vzz_1e21_V_per_m2": -9.74, "asymmetry": 0.0, "Vzz_axis": "along c"}, "Pt2": {"Vzz_1e21_V_per_m2": 1.04, "asymmetry": 0.0, "Vzz_axis": "along c"}, "Pt3": {"Vzz_1e21_V_per_m2": -3.45, "asymmetry": 0.62, "Vzz_axis": "at right angles to c"}}}, "structure": {"cell": {"a": 3.973, "c": 16.033}, "sites": [["Zr", "2a", 0, 0, 0], ["Pt", "2b", 0, 0, 0.5], ["Pt", "4e", 0, 0, 0.2544], ["Pt", "8g", 0, 0.5, 0.1238]], "relaxed_in": "r²SCAN", "starting_structure": "a calculated one from the Alexandria database"}, "ground_state": {"method": "r²SCAN", "program": "dft", "energy_above_hull_meV_per_atom": 29, "magnetic_order": "none"}, "notes_on_the_results": {"notes": ["At Pt2, a coarser mesh of k-points changes the gradient by 13%.", "By Löwdin's projections in the DFT code, Pt1's d orbitals hold 8.93 electrons, and dxy + dx²−y² − (dxz + dyz)/2 − dz² is +0.03, with z along the axis of Vzz; Pt2's d orbitals hold 9.00 electrons, and dxy + dx²−y² − (dxz + dyz)/2 − dz² is −0.03, with z along the axis of Vzz; Pt3's d orbitals hold 8.97 electrons, and dxy + dx²−y² − (dxz + dyz)/2 − dz² is +0.04, with z along the axis of Vzz. These counts move charge from anions to cations, so they compare only between sites with like neighbours, and to about 0.03 electron. A positive imbalance makes Vzz more positive, but uneven p orbitals, which aren't counted, often outweigh it.", "The gradient at Pt1, Pt2 and Pt3 is what is left of large parts that cancel.", "At Zr, a coarser mesh of k-points may change the gradient by up to a quarter, or by 0.04 × 10²¹ V/m² where it is small.", "We haven't compared a gradient at Pt1, Pt2 and Pt3 with measurement, so the known error doesn't cover it."]}, "run_times": {"this_property": ["r²SCAN single point with electric field gradients (8 atoms, 3,087 k-points): 67 s on 4 vCPUs (Intel Xeon).", "r²SCAN single point with electric field gradients on a coarser k-mesh as a check (8 atoms, 1,600 k-points): 30 s on 4 vCPUs (Intel Xeon).", "r²SCAN single point (8 atoms, 675 k-points): 14 s on 4 vCPUs (AMD EPYC).", "Together these used 7.4 vCPU-minutes."]}}